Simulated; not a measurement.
{"material": "amorphous SiO₂/largely crystalline HfO₂ with an oxide layer of 75% In and 25% Ca", "family": "dipole layers between amorphous silica and largely crystalline hafnia", "design": {"dopant": "Ca", "codopant": "In", "share": 75}, "added_cations_1e14_per_cm2": {"Ca": 1.81, "In": 5.44}, "method": "Learned potentials made this structure. NEP89 quenched the two films, and PET-MAD relaxed them, and then, with every mass set to 25 u, melted the middle of the stack at 5000 K, held it at 3200 K for 4.5 ps, cooled it to 1400 K in 9 ps and then to 100 K, and relaxed it. r²SCAN at 500 eV (PAW, Γ point, dipole correction) then relaxed it for up to 12 steps, towards 0.12 eV/Å. Atoms tagged 0 stayed where the potentials put them, and those tagged 2 moved as one body. The undoped stacks' and crystalline oxides' values were calculated beforehand in the DFT code, with the same PAW files. A threshold shift is the vacuum step of a blank, which is the same stack with a layer of HfO₂, less this stack's.", "check_against_measurements": "This method missed its check: for six elements, differences between mean shifts were 0.32 V off, where 0.25 was allowed and predicting no change gives 0.44. That supports a large change's direction, and not its size. The other quantities are unchecked. No measured shift was compared for Ca. No measured shift was compared for In.", "limits": "There is no silicon channel, gate metal or fixed charge, and the layer was put at the interface by hand. The potentials have no explicit long-range electrostatics. PET-MAD's energies favour large dipoles more than r²SCAN's do, so it probably exaggerates differences between layers. The slab's free faces can set its gap. The melt's height is fixed by an assumed volume for each oxide, which the added thickness mostly repeats.", "note": "This is one small glass. Its step scatters from glass to glass by 0.6 to 1.2 V, depending on the layer, so only the mean of many is a prediction. A state's shares are as the DFT code divides it among the atoms, and another division would give other shares.", "zero_of_the_shifts": "The blank only adds HfO₂ to HfO₂, which should shift nothing, yet its vacuum step lies 0.26 ± 0.05 V from that of the stack with no layer, for an unknown cause. So the zero of these shifts is unsure by about that much, and those from the blank were mostly more negative than the measured ones.", "threshold_shift_of_all_cells_V": {"mean": -0.485, "standard_error": 0.079, "cells": 127, "mean_from_the_stack_with_no_layer": -0.219}, "r2SCAN": {"vacuum_step_hafnia_less_silica_eV": -0.397, "slab_gap_eV": 2.616, "highest_filled_state_shares": {"O": 0.95, "Si": 0.0, "Hf": 0.04, "In": 0.0, "Ca": 0.0}, "lowest_empty_state_shares": {"O": 0.53, "Si": 0.04, "Hf": 0.02, "In": 0.4, "Ca": 0.0}, "threshold_shift_V": -1.147, "largest_force_left_eV_per_angstrom": 0.273, "dopants": {"Ca": {"effective_coordination_number": 5.63, "oxygen_bond_angstrom": 2.32, "share_of_its_oxygens_on_Si": 0.75, "share_of_its_oxygens_on_Hf": 0.33}, "In": {"effective_coordination_number": 4.66, "oxygen_bond_angstrom": 2.133, "share_of_its_oxygens_on_Si": 0.43, "share_of_its_oxygens_on_Hf": 0.52}}, "Si_O_Si_bridges": 43, "oxygens_on_one_Si": 11, "O_O_bonds": 0}, "structure_from_the_learned_potentials": {"cell_angstrom": [10.5, 10.5, 29.0], "elements": "O Si Si Si O O O Si O O O O O O O Si O O Si Si O O Si O O Si O O Si O Si O Si O Si O O O Si O O O O O Si Si O O O Si O O O O Si O O Si O O O O O Si O Si O Si Si Si O O O O O Hf O Hf O O Hf Hf Hf Hf Hf O O O Hf O O O O Hf O Hf O O O O O O O O O O O O O Hf O Hf Hf O Hf Hf O O O O Hf Hf O O O Hf O O Hf O Hf Hf Hf O O O Hf O O O O Hf O O O O In O O Ca O In O O Ca In In O O In O In O", "tags": "1110101001101010110001001000111010000111111011110110101010000101001110101111211111112121212222212212122212221221222111112111222111222211221221211111111111111111111", "positions_angstrom": [[1.705, 5.359, 12.675], [6.582, 9.826, 10.364], [1.495, 6.093, 14.206], [6.634, 8.382, 7.499], [8.428, 4.105, 14.401], [3.826, 2.789, 8.814], [7.523, 0.626, 10.331], [9.465, 2.589, 8.267], [0.504, 2.255, 7.803], [7.046, 8.854, 11.586], [10.255, 8.491, 10.578], [0.215, 10.23, 7.76], [4.628, 8.022, 12.426], [9.564, 5.928, 6.079], [5.072, 10.349, 10.665], [0.152, 10.073, 6.125], [3.273, 1.724, 11.125], [8.261, 2.216, 12.386], [8.408, 1.641, 5.83], [4.251, 2.934, 7.274], [5.741, 6.997, 7.501], [5.713, 2.045, 11.96], [5.97, 5.375, 7.422], [7.142, 5.053, 6.358], [5.951, 6.51, 11.012], [5.689, 0.572, 6.092], [8.088, 7.968, 6.956], [10.138, 7.206, 8.39], [8.699, 1.428, 11.046], [1.845, 3.826, 10.53], [6.994, 5.516, 10.236], [8.391, 1.663, 7.465], [3.295, 3.11, 10.312], [6.766, 9.087, 8.941], [2.854, 0.858, 6.138], [1.548, 0.157, 5.466], [4.211, 0.313, 5.422], [1.158, 0.377, 9.939], [9.848, 7.031, 9.948], [10.099, 2.119, 14.318], [7.077, 4.23, 11.232], [1.352, 9.682, 12.378], [5.401, 4.366, 13.332], [4.683, 4.481, 6.975], [0.442, 9.903, 11.054], [6.184, 7.646, 12.249], [9.698, 9.246, 14.95], [9.346, 2.359, 9.87], [3.076, 2.492, 6.213], [9.201, 3.104, 13.366], [0.278, 5.878, 10.579], [6.43, 4.784, 8.858], [8.33, 6.426, 10.087], [9.149, 4.119, 7.87], [10.073, 7.75, 15.504], [2.651, 0.53, 7.748], [6.846, 6.975, 13.549], [9.586, 7.378, 6.856], [9.504, 0.503, 5.431], [8.792, 3.213, 5.431], [6.974, 1.133, 5.241], [4.401, 4.099, 11.025], [6.045, 9.573, 6.586], [5.738, 3.636, 11.942], [5.433, 1.809, 7.128], [8.686, 4.574, 6.376], [9.765, 0.359, 11.665], [4.544, 0.93, 11.77], [0.818, 4.677, 11.499], [1.196, 0.878, 8.382], [4.161, 0.348, 13.193], [10.424, 8.464, 5.959], [8.484, 2.657, 20.139], [3.495, 0.257, 17.762], [3.491, 2.914, 18.251], [8.496, 6.648, 18.427], [10.231, 1.312, 21.944], [3.104, 4.213, 19.715], [5.03, 7.956, 20.067], [8.536, 5.189, 19.897], [5.069, 1.573, 18.373], [10.232, 4.093, 19.584], [10.388, 9.507, 19.665], [6.726, 9.227, 19.613], [6.731, 5.091, 23.332], [4.923, 5.219, 19.619], [4.983, 9.043, 23.697], [5.086, 2.691, 20.119], [4.983, 7.675, 22.226], [3.337, 7.84, 18.069], [3.227, 3.84, 21.746], [6.731, 6.559, 21.938], [10.235, 3.84, 21.749], [10.231, 5.089, 23.335], [3.229, 1.311, 21.941], [8.512, 1.38, 18.518], [4.978, 3.794, 23.697], [1.484, 9.04, 23.698], [8.596, 7.356, 16.22], [10.23, 6.559, 21.942], [5.103, 0.009, 19.704], [1.483, 3.793, 23.709], [1.48, 0.982, 23.759], [8.481, 0.986, 23.758], [1.594, 8.004, 20.029], [8.478, 6.238, 23.756], [6.738, 3.838, 21.749], [4.982, 0.984, 23.751], [3.027, 5.34, 17.793], [4.982, 2.425, 22.225], [6.739, 9.088, 21.743], [3.324, 3.834, 16.378], [1.48, 7.674, 22.223], [1.48, 6.236, 23.756], [8.482, 7.676, 22.224], [1.408, 6.856, 18.261], [6.877, 5.43, 18.037], [9.87, 2.865, 18.011], [7.007, 0.063, 17.737], [10.128, 7.984, 18.467], [10.231, 10.336, 23.329], [3.373, 9.279, 19.514], [1.732, 2.604, 16.452], [4.681, 2.301, 16.137], [3.233, 6.56, 21.942], [6.734, 10.34, 23.328], [10.233, 9.089, 21.742], [8.482, 10.406, 19.919], [6.77, 4.077, 19.617], [8.201, 7.808, 20.088], [1.48, 2.427, 22.233], [8.483, 2.429, 22.23], [3.23, 10.336, 23.328], [8.486, 3.794, 23.707], [1.69, 10.48, 19.694], [1.45, 2.778, 19.996], [3.23, 5.089, 23.333], [6.735, 1.311, 21.938], [1.423, 5.338, 19.779], [4.983, 6.236, 23.759], [8.485, 9.043, 23.699], [4.982, 6.455, 18.023], [3.23, 9.088, 21.741], [5.38, 9.389, 15.267], [0.917, 7.531, 16.371], [2.213, 10.196, 14.98], [6.653, 5.273, 14.76], [10.208, 0.32, 18.049], [6.822, 2.64, 18.161], [10.37, 3.873, 16.088], [10.451, 6.646, 14.28], [3.155, 9.042, 13.477], [5.059, 5.446, 16.12], [10.2, 5.482, 17.9], [3.898, 5.918, 12.465], [7.109, 9.004, 16.186], [4.044, 0.415, 15.623], [1.855, 4.881, 15.211], [2.701, 7.129, 14.058], [1.556, 1.449, 18.178], [6.581, 7.922, 17.949], [0.41, 0.212, 14.155], [10.182, 3.859, 12.277]]}, "structure_after_r2SCAN": {"cell_angstrom": [10.5, 10.5, 29.0], "elements": "O Si Si Si O O O Si O O O O O O O Si O O Si Si O O Si O O Si O O Si O Si O Si O Si O O O Si O O O O O Si Si O O O Si O O O O Si O O Si O O O O O Si O Si O Si Si Si O O O O O Hf O Hf O O Hf Hf Hf Hf Hf O O O Hf O O O O Hf O Hf O O O O O O O O O O O O O Hf O Hf Hf O Hf Hf O O O O Hf Hf O O O Hf O O Hf O Hf Hf Hf O O O Hf O O O O Hf O O O O In O O Ca O In O O Ca In In O O In O In O", "tags": "1110101001101010110001001000111010000111111011110110101010000101001110101111211111112121212222212212122212221221222111112111222111222211221221211111111111111111111", "positions_angstrom": [[1.955, 5.436, 12.543], [6.602, 9.867, 10.33], [1.676, 6.179, 14.182], [6.634, 8.382, 7.499], [8.747, 4.071, 14.327], [3.826, 2.789, 8.814], [7.497, 0.698, 10.258], [9.465, 2.589, 8.267], [0.504, 2.255, 7.803], [7.133, 8.918, 11.534], [10.33, 8.434, 10.581], [0.215, 10.23, 7.76], [4.731, 8.049, 12.293], [9.564, 5.928, 6.079], [5.082, 10.355, 10.617], [0.152, 10.073, 6.125], [3.321, 1.748, 11.119], [8.357, 2.225, 12.347], [8.408, 1.641, 5.83], [4.251, 2.934, 7.274], [5.741, 6.997, 7.501], [5.794, 1.992, 11.971], [5.97, 5.375, 7.422], [7.142, 5.053, 6.358], [6.06, 6.482, 11.023], [5.689, 0.572, 6.092], [8.088, 7.968, 6.956], [10.138, 7.206, 8.39], [8.716, 1.414, 10.998], [1.951, 3.862, 10.444], [7.063, 5.486, 10.219], [8.391, 1.663, 7.465], [3.383, 3.141, 10.323], [6.766, 9.087, 8.941], [2.854, 0.858, 6.138], [1.548, 0.157, 5.466], [4.211, 0.313, 5.422], [1.181, 0.36, 9.933], [9.902, 6.99, 9.951], [10.217, 1.955, 14.239], [7.197, 4.166, 11.153], [1.339, 9.692, 12.378], [5.712, 4.32, 13.349], [4.683, 4.481, 6.975], [0.442, 9.879, 11.036], [6.291, 7.692, 12.187], [9.677, 9.009, 14.876], [9.383, 2.361, 9.858], [3.076, 2.492, 6.213], [9.407, 3.019, 13.287], [0.307, 5.814, 10.545], [6.43, 4.784, 8.858], [8.379, 6.406, 10.056], [9.149, 4.119, 7.87], [10.128, 7.42, 15.081], [2.651, 0.53, 7.748], [6.998, 7.066, 13.484], [9.586, 7.378, 6.856], [9.504, 0.503, 5.431], [8.792, 3.213, 5.431], [6.974, 1.133, 5.241], [4.527, 4.063, 11.065], [6.045, 9.573, 6.586], [5.895, 3.585, 11.942], [5.433, 1.809, 7.128], [8.686, 4.574, 6.376], [9.709, 0.278, 11.567], [4.588, 0.942, 11.722], [0.998, 4.706, 11.485], [1.196, 0.878, 8.382], [4.148, 0.336, 13.12], [10.424, 8.464, 5.959], [8.878, 2.627, 19.694], [3.828, 0.216, 17.44], [3.898, 2.883, 17.838], [8.875, 6.547, 18.012], [10.631, 1.267, 21.5], [3.481, 4.162, 19.298], [5.425, 7.888, 19.579], [8.902, 5.15, 19.496], [5.471, 1.53, 17.937], [10.606, 4.019, 19.2], [10.684, 9.352, 19.167], [7.111, 9.204, 19.165], [7.131, 5.046, 22.889], [5.293, 5.172, 19.228], [5.382, 8.998, 23.253], [5.495, 2.636, 19.679], [5.382, 7.63, 21.783], [3.638, 7.801, 17.651], [3.627, 3.796, 21.303], [7.131, 6.514, 21.494], [10.634, 3.795, 21.306], [10.63, 5.045, 22.892], [3.629, 1.266, 21.498], [8.894, 1.32, 18.09], [5.378, 3.749, 23.253], [1.884, 8.995, 23.255], [8.758, 6.822, 15.766], [10.63, 6.514, 21.498], [5.486, -0.057, 19.275], [1.883, 3.748, 23.265], [1.88, 0.938, 23.315], [8.881, 0.941, 23.314], [1.888, 7.916, 19.579], [8.877, 6.193, 23.312], [7.138, 3.794, 21.306], [5.382, 0.939, 23.307], [3.348, 5.288, 17.431], [5.381, 2.38, 21.782], [7.138, 9.043, 21.3], [3.732, 3.778, 15.99], [1.88, 7.63, 21.78], [1.88, 6.191, 23.312], [8.882, 7.632, 21.781], [1.776, 6.72, 17.88], [7.23, 5.383, 17.637], [10.369, 2.724, 17.651], [7.375, 0.023, 17.337], [10.524, 7.915, 17.79], [10.631, 10.292, 22.886], [3.71, 9.263, 19.084], [2.177, 2.45, 15.999], [5.072, 2.196, 15.792], [3.633, 6.515, 21.498], [7.133, 10.295, 22.885], [10.633, 9.044, 21.299], [8.861, 10.392, 19.498], [7.142, 4.023, 19.196], [8.734, 7.841, 19.607], [1.88, 2.382, 21.789], [8.883, 2.384, 21.787], [3.63, 10.291, 22.884], [8.886, 3.749, 23.264], [1.972, 10.374, 19.258], [1.86, 2.718, 19.573], [3.63, 5.044, 22.89], [7.134, 1.266, 21.495], [1.787, 5.292, 19.408], [5.383, 6.192, 23.315], [8.884, 8.998, 23.256], [5.325, 6.462, 17.696], [3.63, 9.043, 21.298], [5.685, 9.387, 14.968], [1.116, 7.018, 15.727], [2.356, 9.993, 14.964], [7.094, 5.339, 14.703], [10.529, 0.181, 17.526], [7.226, 2.603, 17.729], [10.796, 3.759, 15.762], [10.586, 6.599, 13.719], [3.173, 8.998, 13.265], [5.343, 5.412, 15.855], [10.574, 5.356, 17.549], [4.156, 5.868, 12.581], [7.478, 8.995, 15.729], [4.272, 0.344, 15.323], [2.185, 4.795, 14.924], [2.952, 7.136, 13.987], [1.87, 1.375, 17.764], [7.012, 7.89, 17.509], [0.539, 0.082, 14.319], [10.462, 3.745, 12.268]]}, "run_times": ["melt and quench of 2 cells with the learned potential PET-MAD, 64 runs (163 atoms): 2,152 to 5,158 s each on 4 vCPUs (AMD EPYC, Intel Xeon).", "r²SCAN relaxation, 127 runs (163 atoms): 127 to 1,056 s each on 16 vCPUs (AMD EPYC, Intel Xeon).", "HSE06 single point, 4 runs (163 atoms): 449 to 488 s each on 16 vCPUs (AMD EPYC)."]}